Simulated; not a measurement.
{"material": "amorphous Ta₅₂Ge₂₇Pb₂₁ oxide", "family": "optical oxide films and glasses", "design": {"base": "Ta", "second": "Ge", "second_percent": 27, "third": "Pb", "third_percent": 21, "fourth": null, "fourth_percent": 0}, "nominal_atomic_percent": {"Ge": 8.85, "O": 67.21, "Pb": 6.89, "Ta": 17.05}, "method": "The learned potential PET-MAD-S 1.6 cooled 6 melts of about 102 atoms (starting temperature 4000 to 4400 K) at 87 to 98 K/ps, with its pressure corrected to DFT's, to 45% of their starting temperature, and then to 300 K in a few ps. r²SCAN+rVV10 then relaxed each glass's atoms and volume at 0 K. Springs kept the hot anions from pairing. So fast a quench leaves more disorder than a real glass has, and the composition may really crystallise or unmix. VASP then calculated the cells in r²SCAN+rVV10 at one k-point, without spin. A cell counts as relaxed if no force is over 0.15 eV/Å. A learned potential proposes how the ions follow a strain or a field, and directions in which it slides are pinned. That can leave one cell's modulus a fifth too high. The moduli are Voigt's averages, an upper bound. Neighbours are counted within 1.32 times the cation's usual distance to its three nearest anions, and their means are over the cations. The mean bond length averages each kind of bond's median. The formation energy is from the elements' crystals and molecules, whose runs had their own cutoff and k-meshes, with no correction. The electrons' responses are plain r²SCAN's. The spectrum is of independent electrons on a finer mesh, with the empty bands raised by HSE06's shift. Tauc's line is fitted where α is 30,000 to 200,000 per cm, and no gap is given where it ends well below the cells' lowest transitions. The index is at 633 nm, from ε∞ in a finite field, with that spectrum's dispersion.", "check_against_measurements": {"summary": "Against measurements on dense films and bulk glasses of oxides and oxynitrides, this method's mean error, and its root-mean-square error in a change, were: density 1% low and 5% (45 cases); Young's modulus 18% low and 21% (29 cases); index 1% high and 3% (34 cases); dielectric constant κ 3% low and 37% (76 cases); Tauc gap 13% low and 23% (31 cases, and 1 with no value). Over amorphous materials of all sorts, they were 1% high and 2% for 50 bond lengths, and 1% high and 13% for 53 coordination numbers. No formation energy or thermal conductivity was compared.", "properties": {"density": {"bar": "met", "least_change_taken_as_resolved": "12%"}, "Young's modulus": {"bar": "missed, with an error in a change of 21% (23% among films), against a bar of 11% and 64% for predicting no change", "least_change_taken_as_resolved": "26%"}, "refractive index": {"bar": "missed, with an error in a change of 4.1% among films, against a bar of 3.5% and 19% for predicting no change", "least_change_taken_as_resolved": "7%"}, "dielectric constant κ": {"bar": "missed, with an error in a change of 37% (45% among films), against a bar of 15% and 90% for predicting no change", "least_change_taken_as_resolved": "57%"}, "Tauc gap": {"bar": "missed, with an error in a change of 23%, against a bar of 9% and 39% for predicting no change", "least_change_taken_as_resolved": "26%"}, "mean bond length": {"bar": "missed, with an error in a change of 2.7% among films, against a bar of 2% and 22% for predicting no change", "least_change_taken_as_resolved": "4%"}, "mean coordination number": {"bar": "missed, with an error in a change of 13% (15% among films), against a bar of 10% and 69% for predicting no change", "least_change_taken_as_resolved": "17%"}}}, "density_g_per_cm3": {"mean": 6.894, "standard_error": 0.086, "cells": 6}, "youngs_modulus_gpa": {"mean": 66.169, "standard_error": 3.185, "cells": 5}, "refractive_index": {"mean": 2.041, "standard_error": 0.006, "cells": 4}, "static_dielectric_constant": {"mean": 16.758, "standard_error": 0.26, "cells": 4}, "tauc_gap_ev": {"mean": 4.431, "standard_error": 0.055, "cells": 4}, "mean_coordination": {"mean": 5.325, "standard_error": 0.045, "cells": 6}, "mean_bond_length_angstrom": {"mean": 2.073, "standard_error": 0.007, "cells": 6}, "formation_energy_ev_per_atom": {"mean": -2.461, "standard_error": 0.012, "cells": 6}, "reuss_lower_bound_on_youngs_modulus_gpa": 58.172, "neighbours": {"Ge": {"O": {"number": 4.167, "median_distance_angstrom": 1.763}}, "O": {"Ge": {"number": 0.549, "median_distance_angstrom": 1.763}, "Pb": {"number": 0.644, "median_distance_angstrom": 2.592}, "Ta": {"number": 1.405, "median_distance_angstrom": 1.957}}, "Pb": {"O": {"number": 6.286, "median_distance_angstrom": 2.592}}, "Ta": {"O": {"number": 5.538, "median_distance_angstrom": 1.957}}}, "spectrum": {"note": "Near and below the gap it includes the defect states that so fast a quench leaves.", "photon_energy_ev": [3.4, 3.9, 4.4, 4.9, 5.4, 5.9, 6.4, 6.9, 7.4], "epsilon_2": [0.0, 0.0, 0.024, 0.414, 1.513, 3.275, 4.947, 5.414, 5.104]}, "notes_on_the_results": {"remarks": ["Cell 5 gave no elastic constants. They came out unstable, which this method's noise can cause.", "HSE06's highest filled and lowest empty levels at Γ, which may be a defect's, lie 4.37, 4.40, 4.57, 4.22 eV apart in the cells. It puts the six levels on each side of the gap 0.93 eV further apart, on average, than r²SCAN does.", "Tauc's line is fitted to the cells' mean r²SCAN spectrum of independent electrons, raised by that much, where α is 30,000 to 200,000 cm⁻¹. α first reaches 10,000 cm⁻¹ at 4.65 eV and 100,000 cm⁻¹ at 5.25 eV.", "The cells' own indices are 2.038, 2.059, 2.031, 2.038, and those cells' mean density is 6.933 g/cm³."]}, "run_times": ["melt and quench on the learned potential PET-MAD-S 1.6 (with VASP's single points, to correct its pressure), 6 runs (97 to 104 atoms): 6,220 to 12,089 s each on 4 vCPUs (AMD EPYC, Intel Xeon).", "r²SCAN+rVV10 relaxation in VASP, 6 runs (97 to 104 atoms): 1,421 to 7,437 s each on 16 vCPUs (AMD EPYC, Intel Xeon).", "r²SCAN response to a field in VASP, 4 runs (97 to 104 atoms): 2,413 to 4,339 s each on 16 vCPUs (AMD EPYC).", "r²SCAN+rVV10 force constants in VASP, 4 runs (97 to 104 atoms): 1,417 to 1,816 s each on 16 vCPUs (AMD EPYC).", "r²SCAN+rVV10 elastic constants in VASP, 5 runs (97 to 104 atoms): 2,643 to 6,429 s each on 16 vCPUs (AMD EPYC, Intel Xeon).", "HSE06 levels in VASP, 4 runs (97 to 104 atoms): 402 to 882 s each on 16 vCPUs (AMD EPYC).", "r²SCAN optical spectrum in VASP, 4 runs (97 to 104 atoms): 1,239 to 1,542 s each on 16 vCPUs (AMD EPYC).", "r²SCAN response to a field in VASP (again, by damped steps, as the Born charges had missed their sum rule), 3 runs (97 to 104 atoms): 4,356 to 5,672 s each on 16 vCPUs (AMD EPYC, Intel Xeon).", "r²SCAN+rVV10 elastic constants in VASP, with no result: 2,916 s on 16 vCPUs (AMD EPYC)."]}